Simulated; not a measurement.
{"formula": "CsAlPH", "space_group": "P6_3mc", "property": "refractive index and optical absorption", "method": {"name": "r²SCAN by independent particles, moved to HSE06's gap, without excitons, local fields, phonons or spin–orbit coupling", "program": "dft", "known_error": "In our tests on 54 crystals with direct gaps over 1.2 eV, it missed the refractive index measured below the gap by 3% on average, while Abbe numbers were about a quarter too high, and absorption near the edge was often only half the measured."}, "notes": ["The onsets share the error of HSE06's gap. In our tests on 150 semiconductors to which it gave 1 to 4 eV, HSE06 missed the measured gap by 0.3 eV on average, and was up to about 1 eV too narrow in ionic ones.", "Coordinates of k are in the reciprocal axes of the conventional cell.", "The remaining notes are on the crystal's structure and ground state.", "The gap in r²SCAN is typically 20 to 30% too narrow, by our tests."], "structure": {"cell": {"a": 4.002, "c": 13.532}, "sites": [["Cs", "2b", "1/3", "2/3", 0], ["Al", "2a", 0, 0, 0.244], ["P", "2b", "1/3", "2/3", 0.2955], ["H", "2a", 0, 0, 0.1218]], "relaxed_in": "r²SCAN", "starting_structure": "a guess, made by putting other elements into another crystal's structure, and relaxing or resizing it with learned potentials"}, "values": {"refractive_index_at_long_wavelengths": 2.27, "electronic_permittivity": 5.13, "refractive_index_at_589_nm": 2.41, "refractive_index_at_589_nm_by_polarisation": {"across c": 2.47, "along c": 2.28}, "birefringence_at_long_wavelengths": 0.147, "birefringence_at_589_nm": 0.186, "abbe_number": 11, "onset_of_direct_absorption_at_1_per_μm_eV": 3.01, "onset_above_band_gap_eV": 0.45, "onset_of_direct_absorption_at_10_per_μm_eV": 3.74, "direct_absorption_at_589_nm_per_μm": 0, "efficiency_of_an_ideal_solar_cell_0.5_μm_thick_by_direct_absorption_percent": 3.8}, "ground_state": {"method": "r²SCAN", "program": "dft", "energy_above_hull_meV_per_atom": 7, "magnetic_order": "none"}, "notes_on_the_results": {"notes": ["Every transition is moved up by 0.52 eV, which makes the least direct gap 2.93 eV, as in HSE06. The band gap in HSE06 is 2.56 eV, and without phonons nothing is absorbed between the two.", "The transition across r²SCAN's least direct gap, at a point near k = (0.46, 0, 0), is weak: its Kane energy 2|p|²/m is 0.12 eV, as a mean over polarisations (0.18 across c and 0.01 along c). The first transition at that point whose mean Kane energy is 1 eV or more lies 0.82 eV higher.", "Some polarisation reaches 1 per μm at 2.98 eV, and at 3.17 eV all of them do, a spread of 0.19 eV. By axis, it is first reached at 2.98 eV across c and 3.17 eV along c.", "Up to 10 eV, the mean ε₂, smoothed by 0.1 eV, has peaks of 10 at 5.2 eV and 6.9 at 6.5 eV.", "Sunlight (AM1.5G) offers 5.5 mA/cm² above the band gap of 2.56 eV, of which a film 500 nm thick on a mirror, with no reflection at its front, absorbs 1.8 by direct transitions. With only the radiative loss of a perfect absorber with that gap, a film's efficiency would be 3.8%. With so indirect a gap a real film also absorbs with a phonon's help, as silicon does, and could be far more efficient."]}, "run_times": {"this_property": ["HSE06 single point with band energies (8 atoms, 72 k-points, bands at 3 k-points): 17 s on 16 vCPUs (Intel Xeon).", "r²SCAN single point with independent-particle optics (8 atoms, 98 k-points, 54 bands, k·p interpolation between the k-points): 44 s on 4 vCPUs (Intel Xeon).", "r²SCAN single point with independent-particle optics (8 atoms, 98 k-points, 1 k-point for the optics, 15 empty bands): 15 s on 4 vCPUs (Intel Xeon).", "Together these used 8.5 vCPU-minutes."]}}